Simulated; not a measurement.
{"formula": "LiURuO6", "space_group": "P-31c", "property": "refractive index and optical absorption", "method": {"name": "r²SCAN by independent particles, moved to HSE06's gap, without excitons, local fields, phonons or spin–orbit coupling", "program": "dft", "known_error": "We have no test on magnets, and in our tests on 54 other crystals with direct gaps over 1.2 eV, it missed the refractive index measured below the gap by 3% on average."}, "notes": ["In a magnet one shift for all transitions is crude, and those within an ion's own shell, which colour many such crystals, are missing. With uranium, spin–orbit coupling could lower the edge by anything from almost nothing to about 1.2 eV, and no value from this spectrum is corrected for that. If p, d or f levels of uranium form a band edge, spin–orbit coupling mixes them, which can brighten a weak or forbidden transition, though not one that parity forbids. r²SCAN misplaces the f levels of uranium, so the transitions from or to them are unreliable.", "Spin–orbit coupling, which is left out, may change the gap and this spectrum.", "The onsets share the error of HSE06's gap. In our one test on a magnet of a 4d or 5d metal HSE06's gap was about 2 eV wider than the measured one, and in 44 magnetic insulators of 3d metals it missed by 0.7 eV on average.", "The remaining notes are on the crystal's structure and ground state.", "The magnetic orders were compared without spin–orbit coupling, which is strong on Ru, and can change which is lowest.", "r²SCAN can choose the wrong magnetic order, or give one to a crystal that really has none."], "caution": "The crystal's structure or ground state is in some doubt; see the notes after the results.", "values": {"refractive_index_at_long_wavelengths": 2.73, "electronic_permittivity": 7.43, "refractive_index_at_589_nm": 3.11, "refractive_index_at_589_nm_by_polarisation": {"across c": 2.98, "along c": 3.36}, "birefringence_at_long_wavelengths": 0.184, "birefringence_at_589_nm": 0.383, "abbe_number": null, "onset_of_direct_absorption_at_1_per_μm_eV": 2.44, "onset_above_band_gap_eV": 0.22, "onset_of_direct_absorption_at_10_per_μm_eV": 2.54, "direct_absorption_at_589_nm_per_μm": 0, "efficiency_of_an_ideal_solar_cell_0.5_μm_thick_by_direct_absorption_percent": 12.2}, "structure": {"cell": {"a": 5.038, "c": 9.309}, "sites": [["Li", "2c", "1/3", "2/3", 0.25], ["U", "2b", 0, 0, 0], ["Ru", "2d", "2/3", "1/3", 0.25], ["O", "12i", 0.0228, 0.3477, 0.6307]], "relaxed_in": "r²SCAN", "starting_structure": "a calculated one from the Alexandria database"}, "ground_state": {"method": "r²SCAN", "program": "dft", "energy_above_hull_meV_per_atom": 29, "magnetic_order": "antiferromagnetic"}, "notes_on_the_results": {"notes": ["Every transition is moved up by 1.20 eV, which makes the least direct gap 2.44 eV, as in HSE06. The band gap in HSE06 is 2.22 eV, and without phonons nothing is absorbed between the two.", "The transition across r²SCAN's least direct gap, at L, is forbidden or nearly so: its Kane energy 2|p|²/m is under 0.01 eV. No transition at that point up to 3.0 eV higher has a mean Kane energy of 1 eV.", "The polarisations' onsets lie close together: their spread, from where one reaches 1 per μm to where all do, is 0.02 eV.", "Up to 9 eV, the mean ε₂, smoothed by 0.1 eV, has peaks of 6.9 at 2.7 eV, 11 at 3.9 eV and 6.3 at 7.6 eV.", "The mean index rises by 0.8750 from 656 to 486 nm, for an Abbe number of 2.4, which doesn't count, since the crystal absorbs at or near those wavelengths.", "Sunlight (AM1.5G) offers 10.3 mA/cm² above the band gap of 2.22 eV, of which a film 500 nm thick on a mirror, with no reflection at its front, absorbs 6.9 by direct transitions. With only the radiative loss of a perfect absorber with that gap, a film's efficiency would be 12.2%.", "The remaining notes are on the crystal's structure and ground state.", "Without a U, the gap in r²SCAN of a compound with moments on an open d shell can be several times too narrow."]}, "run_times": {"this_property": ["HSE06 single point with band energies (18 atoms, 48 k-points, bands at 2 k-points, spin-polarised): 2.1 min on 16 vCPUs (Intel Xeon).", "r²SCAN single point with independent-particle optics, 2 runs (18 atoms, 256 k-points, spin-polarised): 46 s (1 k-point for the optics, 57 empty bands) and 13 min (82 empty bands, k·p interpolation between the k-points) on 16 vCPUs (Intel Xeon).", "Together these used 4.2 vCPU-hours."]}}